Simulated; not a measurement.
{"formula": "C12H36Br8N6O2Pd3", "space_group": "P-1", "property": "refractive index and optical absorption", "method": {"name": "r²SCAN+rVV10 by independent particles, moved to HSE06's gap, without excitons, local fields, phonons or spin–orbit coupling", "program": "dft", "known_error": "In our tests on three crystals of molecules or rare-gas atoms the refractive index was 6 to 9% too high, partly because their relaxed cells are denser than the measured ones."}, "notes": ["If this gap lies between the filled and the empty d levels of Pd, excitations within that shell can absorb light far below it.", "The onsets rest on HSE06's gap, which is too narrow in such crystals, and leave out excitons, which lower a real edge and so take back much of that error, or reverse it. In our two tests, that gap lay 0.3 and 0.4 eV above the measured edge of absorption.", "Coordinates of k are in the reciprocal axes of the conventional cell."], "caution": "Some of these results are doubtful; see the notes after them.", "structure": {"cell": {"a": 8.783, "b": 8.847, "c": 11.446, "alpha": 69.16, "beta": 75.57, "gamma": 60.2}, "sites": [["N", "2i", 0.123, 0.526, 0.6963], ["N", "2i", 0.3107, 0.9231, 0.6643], ["N", "2i", 0.4703, 0.3231, 0.8119], ["H", "2i", 0.0435, 0.7076, 0.4158], ["H", "2i", 0.0652, 0.334, 0.1797], ["H", "2i", 0.0355, 0.8724, 0.6495], ["H", "2i", 0.0391, 0.8757, 0.8018], ["H", "2i", 0.0591, 0.4469, 0.7246], ["H", "2i", 0.0767, 0.619, 0.6128], ["H", "2i", 0.116, 0.8306, 0.4204], ["H", "2i", 0.1173, 0.5713, 0.9809], ["H", "2i", 0.1644, 0.3748, 0.9424], ["H", "2i", 0.2163, 1.0216, 0.6032], ["H", "2i", 0.2932, 0.9714, 0.739], ["H", "2i", 0.356, 0.6879, 0.6302], ["H", "2i", 0.3446, 0.704, 0.8944], ["H", "2i", 0.4255, 0.393, 0.9761], ["H", "2i", 0.4053, 0.6872, 0.2144], ["H", "2i", 0.4332, 0.9027, 0.6188], ["H", "2i", 0.4641, 0.4071, 0.1982], ["H", "2i", 0.4894, 0.1984, 0.8707], ["Pd", "1a", 0, 0, 0], ["Pd", "2i", 0.3769, 0.3382, 0.6586], ["C", "2i", 0.0759, 0.6231, 0.7921], ["C", "2i", 0.1024, 0.793, 0.7353], ["C", "2i", 0.1766, 0.5009, 0.9076], ["C", "2i", 0.2958, 0.7489, 0.7084], ["C", "2i", 0.3704, 0.4577, 0.8849], ["C", "2i", 0.3957, 0.6283, 0.8242], ["O", "2i", 0.0171, 0.8013, 0.4535], ["Br", "2i", 0.1257, 0.7151, 0.1649], ["Br", "2i", 0.2831, 0.0133, 0.9466], ["Br", "2i", 0.2797, 0.349, 0.4709], ["Br", "2i", 0.3395, 0.9242, 0.3645]], "relaxed_in": "r²SCAN+rVV10", "starting_structure": "a measured one from the Crystallography Open Database"}, "values": {"refractive_index_at_long_wavelengths": 1.83, "electronic_permittivity": 3.36, "refractive_index_at_589_nm": 1.89, "refractive_index_at_589_nm_by_polarisation": {"at 15° from b": 1.84, "at 49° from c": 1.88, "at 44° from a": 1.95}, "birefringence_at_long_wavelengths": 0.089, "birefringence_at_589_nm": 0.114, "abbe_number": 18, "onset_of_direct_absorption_at_1_per_μm_eV": 3.15, "onset_above_band_gap_eV": 0.12, "onset_of_direct_absorption_at_10_per_μm_eV": 3.97, "direct_absorption_at_589_nm_per_μm": 0, "efficiency_of_an_ideal_solar_cell_0.5_μm_thick_by_direct_absorption_percent": 3.2}, "ground_state": {"method": "r²SCAN+rVV10", "program": "dft", "energy_above_hull_meV_per_atom": 95, "magnetic_order": "none"}, "notes_on_the_results": {"notes": ["Every transition is moved up by 1.21 eV, which makes the least direct gap 3.04 eV, as in HSE06. That is also its band gap.", "The transition across r²SCAN+rVV10's least direct gap, at the zone-boundary point k = (0, 0.5, 0), is forbidden or nearly so: its Kane energy 2|p|²/m is under 0.01 eV. The first transition at that point whose mean Kane energy is 1 eV or more lies 2.33 eV higher.", "Some polarisation reaches 1 per μm at 3.09 eV, and at 3.90 eV all of them do, a spread of 0.80 eV. The first polarisation lies at 6° from a and the last at 42° from b, 84° apart.", "Up to 10 eV, the mean ε₂, smoothed by 0.1 eV, has 5 peaks, of which the lowest in energy and the most prominent are 0.65 at 3.4 eV, 1.2 at 4.1 eV, 4.3 at 5.5 eV and 2.1 at 7.2 eV.", "Sunlight (AM1.5G) offers 1.7 mA/cm² above the band gap of 3.04 eV, of which a film 500 nm thick on a mirror, with no reflection at its front, absorbs 1.3. With only the radiative loss of a perfect absorber with that gap, a film's efficiency would be 3.2%.", "Spin–orbit coupling, which is left out, narrows the band gap by 0.07 eV, and may move the onsets by as much.", "The remaining notes are on the crystal's structure and ground state.", "In our tests on crystals of molecules, so narrow a gap in r²SCAN+rVV10 was typically 25 to 40% narrower than HSE06's."]}, "run_times": {"this_property": ["HSE06 single point with band energies (67 atoms, 12 k-points, bands at 7 k-points): 51 s on 32 vCPUs (Intel Xeon).", "r²SCAN+rVV10 single point with independent-particle optics (67 atoms, 32 k-points, 302 bands, k·p interpolation between the k-points): 87 s on 16 vCPUs (AMD EPYC).", "r²SCAN+rVV10 single point with independent-particle optics (67 atoms, 32 k-points, 1 k-point for the optics, 103 empty bands): 39 s on 16 vCPUs (AMD EPYC).", "Together these used 61 vCPU-minutes."]}}